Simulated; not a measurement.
{"formula": "Cs4KReO6", "space_group": "C2/m", "property": "orbital make-up of the electronic states", "method": {"name": "r²SCAN, with Löwdin's projections of the states", "program": "our DFT code", "known_error": "In our tests on 61 crystals, our DFT code and VASP agreed within 0.05 eV on a centre and 1 point on a share nine times in ten, but another choice of orbitals often changes a share by 10 to 60% of itself, and typically moves a centre by 0.1 eV, or by 0.3 for an early metal's d and 0.7 for a metal's p."}, "notes": ["Our DFT code projects the states on free atoms' orbitals, made orthogonal by Löwdin's method, and our own script averages over energy, so counts and shares are approximate.", "A shell's centre is the mean energy of the middle 80% of its filled states, over all its element's atoms, and its marks are the means around their 10% and 90% points. Its count includes its share of the bonds, so a formally empty shell has one too.", "What a shell has below the lowest energy that is counted, as in the 2s bands of N, O and F, is left out, so its count can be short.", "Energies are from the valence-band top, and states are counted down to −12 eV, or −17 for Cs 5p and K 3p. A shell may have gaps between its marks, so its centre is a mean and needn't be a level. Weight in a distant band can pull a mark far out, and the centre too.", "The shares of the highest filled and the lowest empty state are means over any states that are degenerate with them. Those within 0.3 eV can differ, since a flatter band nearby can outweigh that state.", "The rest of the states lies in shells that aren't named, such as most elements' outer s, or in no orbital, as between the atoms. Most metals' empty p shells aren't projected on, so their neighbours' counts and shares take in part of that weight.", "The empty d shell of Cs isn't projected on, so the other atoms' shares take in part of that weight.", "These states are calculated without spin–orbit coupling, which would split Cs 5p and Re 5d.", "The remaining notes are on the crystal's structure and ground state.", "The gap in r²SCAN is typically 20 to 30% too narrow, by our tests."], "values": {"filled_shells": {"Cs 5p": {"electrons_per_atom": 5.9, "centre_eV": -7.77, "lower_mark_eV": -8.7, "upper_mark_eV": -6.7}, "K 3p": {"electrons_per_atom": 6.0, "centre_eV": -13.28, "lower_mark_eV": -13.5, "upper_mark_eV": -13.0}, "Re 5d": {"electrons_per_atom": 3.8, "centre_eV": -4.11, "lower_mark_eV": -4.8, "upper_mark_eV": -3.8}, "O 2p": {"electrons_per_atom": 5.0, "centre_eV": -1.61, "lower_mark_eV": -4.3, "upper_mark_eV": -0.2}}, "shares_within_0.3_eV_of_the_valence_band_top_percent": {"O 2p": 96, "the rest": 4}, "shares_within_0.3_eV_of_the_conduction_band_bottom_percent": {"Re 5d": 44, "O 2p": 30, "the rest": 25}, "shares_of_the_highest_filled_state_percent": {"O 2p": 97, "the rest": 3}, "shares_of_the_lowest_empty_state_percent": {"Re 5d": 41, "O 2p": 23, "the rest": 36}}, "structure": {"cell": {"a": 6.894, "b": 12.022, "c": 6.651, "beta": 114.14}, "sites": [["Cs", "4g", 0, 0.3332, 0], ["Cs", "4h", 0, 0.1665, 0.5], ["K", "2a", 0, 0, 0], ["Re", "2d", 0, 0.5, 0.5], ["O", "4i", 0.3393, 0, 0.6732], ["O", "8j", 0.1819, 0.3891, 0.6866]], "relaxed_in": "r²SCAN", "starting_structure": "a calculated one from the Open Quantum Materials Database"}, "ground_state": {"method": "r²SCAN", "program": "our DFT code", "energy_above_hull_meV_per_atom": 14, "magnetic_order": "none"}, "notes_on_the_results": {"notes": ["The highest energy at which Cs 5p holds most of the states is −6.71 eV, and the next band begins 2.05 eV above that. The highest energy at which K 3p holds most of the states is −12.91 eV, and the next band begins 3.85 eV above that."]}, "run_times": {"this_property": ["Our DFT code, r²SCAN single point with density of states (12 atoms, 100 k-points, 900-point k-mesh for the density of states): 62 s on 16 vCPUs (Intel Xeon)."]}}